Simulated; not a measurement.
{"formula": "Al2O3", "space_group": "R-3c", "property": "sound speeds, the Debye temperature, and rough estimates of the thermal conductivity", "method": {"name": "Christoffel's equation for sound, starting from the crystal as relaxed in BLYP", "program": "dft", "run_in": "BLYP", "by_quantity": ["Debye temperature, longitudinal speed of sound, transverse speed of sound: BLYP, from the elastic constants"], "in_general": "The elastic constants, from strained cells in the ground state's own method, give the speeds and the Debye temperature. Cahill's model gives the conductivity of a glass, and Slack's formula a rough one for the crystal, with no scattering calculated and the anharmonicity guessed from Poisson's ratio. In our test on 51 measured crystals, with r²SCAN's elastic constants, Slack's was typically off by a factor of 2.6, either way. The ground state's own program gives the stresses. Our own scripts fit the elastic constants to them, and apply the published formulas."}, "values": {"longitudinal_sound_speed_of_a_polycrystal_in_km/s": 10.37, "shear_sound_speed_of_a_polycrystal_in_km/s": 6.06, "Debye_mean_of_the_sound_speeds_in_km/s": 6.69, "highest_sound_speed_in_any_direction_in_km/s": 10.87, "lowest_sound_speed_in_any_direction_in_km/s": 5.29, "acoustic_impedance_of_a_polycrystal_in_MRayl": 39.4, "Debye_temperature_from_the_elastic_constants_in_K": 961, "least_lattice_thermal_conductivity_at_300_K_by_Cahill's_model_in_W/(m_K)": 1.75, "lattice_thermal_conductivity_at_300_K_by_Slack's_formula_in_W/(m_K)": 40.9}, "structure": {"cell": {"a": 4.833, "c": 13.203}, "sites": [["Al", "12c", 0, 0, 0.1475], ["O", "18e", 0.3064, 0, 0.25]], "relaxed_in": "BLYP", "starting_structure": "a measured one from the Crystallography Open Database"}, "notes_on_the_results": {"notes": ["Sound, from the elastic constants by the DFT code's BLYP: in a polycrystal 10.37 km/s lengthwise and 6.06 in shear, from a bulk modulus of 223 GPa, a shear modulus of 140 GPa and a density of 3.80 g/cm³. Its acoustic impedance is 39.4 MRayl.", "The three waves' speeds in km/s are 10.75, 6.50 and 5.29 along a; 10.86, 5.62 and 5.62 along c. Over all directions they range from 5.29 to 10.87.", "Debye temperature: 961 K, from a mean speed of 6.69 km/s, which is over the single crystal's directions and weights the slowest waves most.", "Cahill's model gives 1.75 W/(m K) at 300 K for the conductivity that its lattice would have as a glass, which is roughly the least that it could have.", "Slack's formula gives 41 W/(m K) at 300 K, for 10 atoms in the primitive cell and a Grüneisen parameter of 1.46, which is only guessed from Poisson's ratio, 0.24. No scattering of phonons was calculated."]}, "run_times": {"this_calculation": ["BLYP relaxation in a fixed cell for the elastic constants, 4 runs (10 atoms, 6×6×6 k-mesh, 5 steps): 34 to 35 s each on 4 vCPUs (Intel Xeon), summing to 2.3 min."]}}